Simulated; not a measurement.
{"formula": "Fe2GeO5", "space_group": "P-1", "property": "refractive index and optical absorption", "method": {"name": "r²SCAN+U by independent particles, moved to HSE06's gap, without excitons, local fields, phonons or spin–orbit coupling", "program": "dft", "known_error": "We have no test on magnets, and in our tests on 54 other crystals with direct gaps over 1.2 eV, it missed the refractive index measured below the gap by 3% on average."}, "notes": ["In a magnet one shift for all transitions is crude, and those within an ion's own shell, which colour many such crystals, are missing.", "The onsets share the error of HSE06's gap. In our tests on 44 magnetic insulators of 3d metals, HSE06 missed the measured gap, mostly an edge of absorption, by 0.7 eV on average, and was usually too wide.", "Coordinates of k are in the reciprocal axes of the conventional cell.", "The remaining notes are on the crystal's structure and ground state.", "In our tests on oxides, the gap in r²SCAN with a U missed measured ones by 0.5 eV on average, and was about as often too wide as too narrow.", "r²SCAN+U can choose the wrong magnetic order, or give one to a crystal that really has none."], "caution": "The crystal's structure or ground state is in some doubt; see the notes after the results.", "values": {"refractive_index_at_long_wavelengths": 2.07, "electronic_permittivity": 4.29, "refractive_index_at_589_nm": 2.15, "refractive_index_at_589_nm_by_polarisation": {"nearly perpendicular to the ac plane": 2.11, "at 34° from c": 2.14, "at 34° from a": 2.21}, "birefringence_at_long_wavelengths": 0.083, "birefringence_at_589_nm": 0.098, "abbe_number": 17, "onset_of_direct_absorption_at_1_per_μm_eV": 3.33, "onset_above_band_gap_eV": 0.38, "onset_of_direct_absorption_at_10_per_μm_eV": 3.93, "direct_absorption_at_589_nm_per_μm": 0, "efficiency_of_an_ideal_solar_cell_0.5_μm_thick_by_direct_absorption_percent": 1.9}, "structure": {"cell": {"a": 5.939, "b": 7.556, "c": 8.384, "alpha": 74.11, "beta": 90.43, "gamma": 78.92}, "sites": [["Fe", "2i", 0.0402, 0.3327, 0.2962], ["Fe", "2i", 0.1348, 0.905, 0.3827], ["Fe", "2i", 0.3308, 0.1131, 0.0795], ["Fe", "2i", 0.4503, 0.7049, 0.6984], ["Ge", "2i", 0.2101, 0.7035, 0.0626], ["Ge", "2i", 0.3163, 0.2889, 0.6662], ["O", "2i", 0.0337, 0.2948, 0.0566], ["O", "2i", 0.0706, 0.2827, 0.5522], ["O", "2i", 0.1378, 0.8775, 0.6301], ["O", "2i", 0.1632, 0.8949, 0.1497], ["O", "2i", 0.2614, 0.4982, 0.7281], ["O", "2i", 0.2591, 0.5014, 0.235], ["O", "2i", 0.3168, 0.1251, 0.3139], ["O", "2i", 0.3733, 0.1047, 0.8519], ["O", "2i", 0.4419, 0.7148, 0.9345], ["O", "2i", 0.4465, 0.7281, 0.4558]], "relaxed_in": "r²SCAN+U (U = 2.5 eV on Fe)", "starting_structure": "a calculated one from the Materials Cloud three-dimensional crystals database, as copied in the data set Massive Atomic Diversity"}, "ground_state": {"method": "r²SCAN+U", "program": "dft", "energy_above_hull_meV_per_atom": 28, "magnetic_order": "ferrimagnetic"}, "notes_on_the_results": {"notes": ["Every transition is moved up by 1.02 eV, which makes the least direct gap 3.25 eV, as in HSE06. The band gap in HSE06 is 2.96 eV, and without a phonon or the flip of a spin nothing is absorbed between the two.", "The transition across r²SCAN+U's least direct gap, at a point near k = (−0.02, 0.39, 0.28), is weak: its Kane energy 2|p|²/m is 0.05 eV, as a mean over polarisations. The first transition at that point whose mean Kane energy is 1 eV or more lies 1.78 eV higher.", "Some polarisation reaches 1 per μm at 3.27 eV, and at 3.46 eV all of them do, a spread of 0.19 eV. The first polarisation lies at 4° from c and the last at 34° from a, 59° apart.", "Up to 10 eV, the mean ε₂, smoothed, has a peak of 4.5 at 5.3 eV.", "Sunlight (AM1.5G) offers 2.1 mA/cm² above the band gap of 2.96 eV, of which a film 500 nm thick on a mirror, with no reflection at its front, absorbs 0.8 by direct transitions. With only the radiative loss of a perfect absorber with that gap, a film's efficiency would be 1.9%.", "The remaining notes are on the crystal's structure and ground state.", "Its opposed Fe moments are equal, as in an antiferromagnet, and it counts as ferrimagnetic only because no symmetry relates their sites.", "In rougher runs, whose k-points may differ, another magnetic order has nearly the lowest one's energy, and a gap in r²SCAN+U that is about 0.3 eV wider."]}, "run_times": {"this_property": ["HSE06 single point with band energies (32 atoms, 24 k-points, bands at 5 k-points, spin-polarised): 1.9 min on 16 vCPUs (AMD EPYC).", "r²SCAN+U single point with independent-particle optics, 2 runs (32 atoms, 144 k-points, spin-polarised): 2.8 min (1 k-point for the optics, 83 empty bands) and 38 min (123 empty bands) on 16 vCPUs (AMD EPYC).", "Together these used 11 vCPU-hours."]}}